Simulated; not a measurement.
{"formula": "C15H17Cl2NO2", "space_group": "P-1", "property": "orbital make-up of the electronic states", "method": {"name": "r²SCAN+rVV10, with Löwdin's projections of the states", "program": "our DFT code", "known_error": "In our tests on 61 crystals, our DFT code and VASP agreed within 0.05 eV on a centre and 1 point on a share nine times in ten, but another choice of orbitals often changes a share by 10 to 60% of itself, and typically moves a centre by 0.1 eV, or by 0.3 for an early metal's d and 0.7 for a metal's p."}, "notes": ["Our DFT code projects the states on free atoms' orbitals, made orthogonal by Löwdin's method, and our own script averages over energy, so counts and shares are approximate.", "A shell's centre is the mean energy of the middle 80% of its filled states, over all its element's atoms, and its marks are the means around their 10% and 90% points. Its count includes its share of the bonds, so a formally empty shell has one too.", "What a shell has below the lowest energy that is counted, as in the 2s bands of N, O and F, is left out, so its count can be short.", "Energies are from the valence-band top, and states are counted down to −12 eV. A shell may have gaps between its marks, so its centre is a mean and needn't be a level. Weight in a distant band can pull a mark far out, and the centre too.", "The shares of the highest filled and the lowest empty state are means over any states that are degenerate with them. Those within 0.3 eV can differ, since a flatter band nearby can outweigh that state.", "The rest of the states lies in shells that aren't named, such as most elements' outer s, or in no orbital, as between the atoms.", "The remaining notes are on the crystal's structure and ground state.", "In a crystal of molecules, the gap in r²SCAN+rVV10 was typically 35 to 45% narrower than by G₀W₀ in our tests."], "structure": {"cell": {"a": 8.406, "b": 9.664, "c": 9.773, "alpha": 89.15, "beta": 112.7, "gamma": 104.58}, "sites": [["C", "2i", -0.0088, 0.0661, 0.1793], ["C", "2i", 0.0298, 0.6885, 0.843], ["C", "2i", 0.0516, 0.8044, 0.4537], ["C", "2i", 0.1041, 0.8321, 0.8365], ["C", "2i", 0.1465, 0.3556, 0.1692], ["C", "2i", 0.1655, 0.1129, 0.1881], ["C", "2i", 0.2026, 0.3258, 0.7681], ["C", "2i", 0.2276, 0.4693, 0.6964], ["C", "2i", 0.2248, 0.5122, 0.1718], ["C", "2i", 0.2561, 0.2697, 0.5666], ["C", "2i", 0.2459, 0.2564, 0.1845], ["C", "2i", 0.2686, 0.4327, 0.5622], ["C", "2i", 0.3773, 0.3027, 0.8819], ["C", "2i", 0.4359, 0.2399, 0.6572], ["C", "2i", 0.4829, 0.6933, 0.182], ["H", "2i", 0.0671, 0.0448, 0.8097], ["H", "2i", 0.0787, 0.7109, 0.5155], ["H", "2i", 0.1048, 0.6099, 0.8556], ["H", "2i", 0.0954, 0.897, 0.5348], ["H", "2i", 0.1054, 0.3146, 0.819], ["H", "2i", 0.1029, 0.5013, 0.658], ["H", "2i", 0.1324, 0.8251, 0.3874], ["H", "2i", 0.1699, 0.4535, 0.4582], ["H", "2i", 0.1999, 0.2133, 0.4555], ["H", "2i", 0.3319, 0.5566, 0.7742], ["H", "2i", 0.3476, 0.1967, 0.9216], ["H", "2i", 0.3834, 0.2902, 0.1957], ["H", "2i", 0.3998, 0.4953, 0.5696], ["H", "2i", 0.3823, 0.7453, 0.1124], ["H", "2i", 0.4344, 0.3817, 0.9785], ["H", "2i", 0.4134, 0.1236, 0.6598], ["H", "2i", 0.4685, 0.7232, 0.3948], ["O", "2i", 0.1478, 0.6023, 0.1741], ["O", "2i", 0.3893, 0.5412, 0.173], ["N", "2i", 0.1359, 0.214, 0.6435], ["Cl", "2i", 0.2881, -0.0116, 0.2095], ["Cl", "2i", 0.3216, 0.8865, 0.8472]], "relaxed_in": "r²SCAN+rVV10", "starting_structure": "a measured one from the Crystallography Open Database"}, "values": {"filled_shells": {"C 2p": {"electrons_per_atom": 2.7, "centre_eV": -5.37, "lower_mark_eV": -9.3, "upper_mark_eV": -2.2}, "H 1s": {"electrons_per_atom": 0.7, "centre_eV": -5.57, "lower_mark_eV": -9.9, "upper_mark_eV": -2.7}, "O 2p": {"electrons_per_atom": 4.4, "centre_eV": -4.56, "lower_mark_eV": -8.5, "upper_mark_eV": -1.9}, "N 2p": {"electrons_per_atom": 3.4, "centre_eV": -3.35, "lower_mark_eV": -8.6, "upper_mark_eV": -0.1}, "Cl 3p": {"electrons_per_atom": 5.0, "centre_eV": -3.92, "lower_mark_eV": -7.1, "upper_mark_eV": -2.0}}, "shares_within_0.3_eV_of_the_valence_band_top_percent": {"N 2p": 64, "C 2p": 17, "H 1s": 9, "the rest": 9}, "shares_within_0.3_eV_of_the_conduction_band_bottom_percent": {"C 2p": 78, "O 2p": 16, "Cl 3p": 1, "H 1s": 1, "the rest": 4}, "shares_of_the_highest_filled_state_percent": {"N 2p": 64, "C 2p": 18, "H 1s": 9, "the rest": 9}, "shares_of_the_lowest_empty_state_percent": {"C 2p": 78, "O 2p": 15, "Cl 3p": 1, "H 1s": 1, "the rest": 5}}, "ground_state": {"method": "r²SCAN+rVV10", "program": "our DFT code", "energy_above_hull_meV_per_atom": 217, "magnetic_order": "none"}, "notes_on_the_results": {"notes": ["The remaining notes are on the crystal's structure and ground state.", "Its volume ends 7% smaller than in the measured structure from which it began. The calculation leaves out thermal and zero-point expansion."]}, "run_times": {"this_property": ["Our DFT code, r²SCAN+rVV10 single point with density of states (74 atoms, 36 k-points, 336-point k-mesh for the density of states): 5.4 min on 16 vCPUs (Intel Xeon)."]}}